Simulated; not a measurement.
{"formula": "KLi6WO6", "space_group": "R-3m", "property": "band gap", "method": {"name": "HSE06, without phonons or spin–orbit coupling", "program": "dft", "known_error": "In our one test on a magnet of a 4d or 5d metal HSE06's gap was about 2 eV wider than the measured one, and in 44 magnetic insulators of 3d metals it missed by 0.7 eV on average."}, "notes": ["The least direct gap is taken within one spin.", "Spin–orbit coupling, which is left out, may change this gap.", "An atomic sphere holds only a third to three quarters of a 4d or 5d ion's spin.", "Coordinates of k are in the reciprocal axes of the conventional cell.", "The remaining notes are on the crystal's structure and ground state.", "The gap in r²SCAN+U may be too narrow, but a U on Mo or W can also open a gap in a crystal that is really a metal.", "The magnetic orders were compared without spin–orbit coupling, which is strong on W, and can change which is lowest.", "r²SCAN+U can choose the wrong magnetic order, or give one to a crystal that really has none.", "A U can give moments to a compound with one d electron that really has none, as it does the metal SrVO₃, and VO₂, whose ions really pair."], "caution": "Some of these results are doubtful; see the notes after them.", "structure": {"cell": {"a": 8.203, "c": 7.111}, "sites": [["K", "3a", 0, 0, 0], ["Li", "18g", 0.3448, 0, 0.5], ["W", "3b", 0, 0, 0.5], ["O", "18h", 0.1196, 0.8804, 0.6503]], "relaxed_in": "r²SCAN+U (U = 3 eV on W)", "starting_structure": "a calculated one, made by putting other elements into a structure from the Materials Project or the Crystallography Open Database and relaxing it with the learned potential PET-OMat"}, "values": {"band_gap_eV": 1.78, "gap_type": "indirect, but nearly direct", "valence_top_at": "zone-boundary point k = (0.5, 0, 0.5)", "conduction_bottom_at": "zone-boundary point k = (0.5, 0.5, 0)", "least_direct_gap_eV": 1.81, "least_direct_gap_at": "zone-boundary point k = (0.5, 0, 0.5)", "band_gap_with_spin_orbit_eV": null, "sizes_of_the_largest_moments_within_atomic_spheres_μB": {"W": 0.46}}, "ground_state": {"method": "r²SCAN+U", "program": "dft", "energy_above_hull_meV_per_atom": 15, "band_gap_eV": 1.84, "band_gap_with_spin_orbit_eV": 1.68, "magnetic_order": "ferromagnetic", "kind_of_order_is_decided_in_this_method": false}, "notes_on_the_results": {"notes": ["Those differ slightly, which adds to the error of any difference between the runs, and can by itself fail a check.", "Both edges belong to the majority spin.", "HSE06 can hold up moments and open a false gap in a compound of a 4d or 5d metal that is really a metal, as many ruthenates and molybdates are.", "HSE06 with spin–orbit coupling isn't set up here for magnets. The change that the coupling makes in r²SCAN+U would leave a gap of 1.62 eV, but what it does to this partly filled shell there needn't hold in HSE06.", "The remaining notes are on the crystal's structure and ground state.", "The lowest calculated mixture of competing phases rests on the fitted energy of W, with which that metal's compounds are usually off by 0.1 eV for each of its atoms, and seldom by over 0.3. Alloys and other metal-rich compounds of W are left out in r²SCAN+U, and one of them might lower the mixture.", "The magnetic order is undecided, since the lowest states are too close to rank with confidence.", "The gap depends on the order: in r²SCAN+U and on the same k-points, another state, with opposed spins and no net moment, has a gap that is 0.13 eV wider."]}, "run_times": {"this_property": ["HSE06 single point with band energies, 2 runs (14 atoms, 54 k-points, bands at 6 k-points, spin-polarised): 15 to 35 s each on 16 vCPUs.", "PBEsol+U single point (14 atoms, 3×3×3 k-mesh, spin-polarised): 5 s on 4 vCPUs (Intel Xeon).", "PBEsol+U search for the lowest filling of the orbitals (14 atoms, 3×3×3 k-mesh, spin-polarised, light settings): 31 s on 4 vCPUs (Intel Xeon).", "PBEsol+U single point (14 atoms, 3×3×3 k-mesh, spin-polarised): 7 s on 4 vCPUs (Intel Xeon).", "Together these used 16 vCPU-minutes."]}}